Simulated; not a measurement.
{"formula": "CsNaIn2I8", "space_group": "P-3", "property": "relaxed structure and formation energy", "method": {"name": "r²SCAN+rVV10", "program": "our DFT code"}, "notes": ["A learned potential took the relaxation's first steps, and DFT finished it. No distortion of lower symmetry was looked for, except any that an order of spins or orbitals brings, so the crystal may be unstable against one.", "The values with spin–orbit coupling rest on a further run, with no atom moved. All the others leave it out. In our tests on six compounds, our DFT code and VASP differed by 0.01 eV per atom on average in the coupling's effect on the formation energy.", "The hull is built from a list of measured and predicted phases of these elements, in the same method. Most of those were relaxed by a learned potential and then loosely by DFT, which in a few left the potential's cell as it was.", "A label such as I1 counts that element's sites, in the structure's order.", "The formation energy is relative to bcc Cs, bcc Na, fcc In and solid I₂.", "Our list of phases has no other structure of this formula, so none was compared.", "The gap of a halide in r²SCAN+rVV10 is typically 25 to 35% too narrow, by our tests.", "With spin–orbit coupling a gap in r²SCAN+rVV10 is usually too narrow, so it needn't be nearer the real one than the gap without."], "structure": {"cell": {"a": 7.487, "c": 10.74}, "sites": [["Cs", "1a", 0, 0, 0], ["Na", "1b", 0, 0, 0.5], ["In", "2d", "1/3", "2/3", 0.2494], ["I", "2d", "1/3", "2/3", -0.0045], ["I", "6g", 0.0219, 0.3451, 0.676]], "relaxed_in": "r²SCAN+rVV10", "before_relaxation": {"source": "a calculated one from the Alexandria database", "space_group": "P-3", "cell": {"a": 7.717, "c": 11.3}, "sites": [["Cs", "1a", 0, 0, 0], ["Na", "1b", 0, 0, 0.5], ["In", "2d", "1/3", "2/3", 0.2493], ["I", "2d", "1/3", "2/3", 0.0045], ["I", "6g", 0.0109, 0.3353, 0.6806]]}}, "values": {"formation_energy_eV_per_atom": -0.977, "energy_above_hull_meV_per_atom": 2, "cohesive_energy_eV_per_atom": 2.55, "band_gap_eV": 2.88, "gap_is_direct": false, "least_direct_gap_eV": 2.9, "density_g_per_cm3": 4.46, "volume_Å3_per_atom": 43.45, "magnetic_order": "none", "formation_energy_with_spin_orbit_eV_per_atom": -0.966, "band_gap_with_spin_orbit_eV": 2.59, "least_direct_gap_with_spin_orbit_eV": 2.59, "dimensions_of_bonding": 3, "is_polar": false, "nearest_neighbours_Å": {"In–I": 2.73, "Na–I": 3.14, "Cs–I": 4.29}, "neighbours": {"Cs": "12 I (6 at 4.29 and 6 at 4.32 Å) [CsI₁₂ cuboctahedron]", "Na": "6 I at 3.14 Å [NaI₆ octahedron]", "In": "4 I (1 at 2.73 and 3 at 2.74 Å) [InI₄ tetrahedron]", "I1": "1 In at 2.73 Å and 3 Cs at 4.32 Å", "I2": "1 In at 2.74 Å, 1 Na at 3.14 Å and 1 Cs at 4.29 Å"}, "lowest_mixture_of_other_formulas": [{"formula": "CsInI4", "space_group": "P2_1/c", "share_of_atoms": 0.5, "formation_energy_eV_per_atom": -1.058, "structure_is_from": "the Materials Project"}, {"formula": "InI3", "space_group": "C2/m", "share_of_atoms": 0.333, "formation_energy_eV_per_atom": -0.614, "structure_is_by_analogy": true}, {"formula": "NaI", "space_group": "Fm-3m", "share_of_atoms": 0.167, "formation_energy_eV_per_atom": -1.472, "structure_is_from": "the Materials Project"}], "energy_above_that_mixture_meV_per_atom": 2}, "notes_on_the_results": {"notes": ["Through its 6 I, Na shares corners with 6 In. Through its 4 I, In shares corners with 3 Na. That count leaves out Cs.", "The relaxed crystal is itself among the listed phases, one from Alexandria.", "No moments survive from a start with parallel spins.", "The band gap is indirect, from a point near k = (0.33, 0.33, 0.42) to Γ. The least direct gap lies at Γ. Here k is in the reciprocal axes of the conventional cell."], "on_the_method": {"known_error": "On compounds with a large volume per atom in our tests, it missed measured formation enthalpies by 0.06 eV per atom and volumes by 1.7% on average. Its competing phases and elements may have used any of our builds. Put on one zero, their energies agreed within 0.13 meV per atom in nine of ten, but about one magnetic run in fifty ended in another state."}}, "run_times": {"relaxation_and_ground_state": ["The learned potential PET-MAD, first guess at the structure, which DFT may not use (12 atoms): 13 s on 4 vCPUs (AMD EPYC).", "Our DFT code, r²SCAN+rVV10 single point, 2 runs (12 atoms, 18 k-points): 17 s and 73 s (spin-polarised) on 4 vCPUs (Intel Xeon).", "Our DFT code, r²SCAN+rVV10 relaxation, 2 runs (12 atoms): 7 s (18 k-points, 6 steps) and 17 s (81 k-points, 2 steps) on 16 vCPUs.", "Our DFT code, r²SCAN+rVV10 single point with band energies, 2 runs (12 atoms, 18 k-points): 12 s (bands at 33 k-points) and 15 s (bands at 49 k-points) on 16 vCPUs (Intel Xeon).", "Our DFT code, r²SCAN+rVV10+SOC single point with band energies, 2 runs (12 atoms, 18 k-points): 23 s (bands at 9 k-points) and 27 s (with a search for the band edges over many further k-points) on 16 vCPUs (Intel Xeon).", "Together these used 34 vCPU-minutes."]}}